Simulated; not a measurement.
{"formula": "Sr3ScAs3", "space_group": "Cmce", "property": "refractive index and optical absorption", "method": {"name": "r²SCAN+rVV10 by independent particles, moved to HSE06's gap, without excitons, local fields, phonons or spin–orbit coupling", "program": "dft", "known_error": "In our tests on 54 crystals with direct gaps over 1.2 eV, it missed the refractive index measured below the gap by 3% on average, while Abbe numbers were about a quarter too high, and absorption near the edge was often only half the measured."}, "notes": ["The onsets share the error of HSE06's gap. In our tests on 150 semiconductors to which it gave 1 to 4 eV, HSE06 missed the measured gap by 0.3 eV on average, and was up to about 1 eV too narrow in ionic ones.", "Coordinates of k are in the reciprocal axes of the conventional cell.", "The remaining notes are on the crystal's structure and ground state.", "The gap in r²SCAN+rVV10 is typically 20 to 30% too narrow, by our tests."], "caution": "Some of these results are doubtful; see the notes after them.", "structure": {"cell": {"a": 19.41, "b": 6.87, "c": 12.73}, "sites": [["Sr", "8f", 0, 0.1587, 0.1563], ["Sr", "16g", 0.1796, 0.1734, 0.8658], ["Sc", "8d", 0.4129, 0, 0], ["As", "8f", 0, 0.222, 0.3973], ["As", "16g", 0.1606, 0.2167, 0.6219]], "relaxed_in": "r²SCAN+rVV10", "starting_structure": "a calculated one from the Alexandria database"}, "values": {"refractive_index_at_long_wavelengths": 2.69, "electronic_permittivity": 7.25, "refractive_index_at_589_nm": 3.24, "refractive_index_at_589_nm_by_polarisation": {"along a": 3.4, "along b": 3.19, "along c": 3.13}, "birefringence_at_long_wavelengths": 0.075, "birefringence_at_589_nm": 0.266, "abbe_number": null, "onset_of_direct_absorption_at_1_per_μm_eV": 2.12, "onset_above_band_gap_eV": 0.19, "onset_of_direct_absorption_at_10_per_μm_eV": 2.57, "direct_absorption_at_589_nm_per_μm": 0.75, "efficiency_of_an_ideal_solar_cell_0.5_μm_thick_by_direct_absorption_percent": 18.7}, "ground_state": {"method": "r²SCAN+rVV10", "program": "dft", "energy_above_hull_meV_per_atom": 47, "magnetic_order": "none"}, "notes_on_the_results": {"notes": ["Every transition is moved up by 0.42 eV, which makes the least direct gap 1.93 eV, as in HSE06. That is also its band gap.", "The transition across r²SCAN+rVV10's least direct gap, at the zone-boundary point k = (1, 0, 0), is forbidden or nearly so: its Kane energy 2|p|²/m is under 0.01 eV. The first transition at that point whose mean Kane energy is 1 eV or more lies 0.30 eV higher.", "The polarisations' onsets lie close together: their spread, from where one reaches 1 per μm to where all do, is 0.06 eV.", "Up to 9 eV, the mean ε₂, smoothed by 0.1 eV, has a peak of 10 at 3.6 eV.", "Light of 589 nm lies above the direct gap, so the index there is the real part of a complex one, which we haven't tested and which can change fast with the wavelength. The mean index rises by 0.4486 from 656 to 486 nm, for an Abbe number of 5.0, which doesn't count, since the crystal absorbs at or near those wavelengths.", "Sunlight (AM1.5G) offers 16.2 mA/cm² above the band gap of 1.93 eV, of which a film 500 nm thick on a mirror, with no reflection at its front, absorbs 12.5. With only the radiative loss of a perfect absorber with that gap, a film's efficiency would be 18.7%.", "The remaining notes are on the crystal's structure and ground state.", "The crystal lies 47 meV per atom above another structure of this formula, one built by analogy with a form of Sr₃InP₃, in space group Pnma."]}, "run_times": {"this_property": ["HSE06 single point with band energies (28 atoms, 12 k-points, bands at 4 k-points): 51 s on 32 vCPUs (Intel Xeon).", "r²SCAN+rVV10 single point with independent-particle optics (28 atoms, 24 k-points, 12-point k-mesh for the optics, 400 bands, k·p interpolation between the k-points): 85 s on 16 vCPUs (AMD EPYC).", "r²SCAN+rVV10 single point with independent-particle optics (28 atoms, 24 k-points, 1 k-point for the optics, 133 empty bands): 39 s on 16 vCPUs (AMD EPYC).", "Together these used 60 vCPU-minutes."]}}